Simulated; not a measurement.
{"formula": "Pb2ZrTiO6", "space_group": "R3m", "property": "piezoelectric response", "method": {"name": "r²SCAN, from the Berry phases and stresses of strained cells, the Born charges and the vibrations at Γ, at 0 K", "program": "dft", "known_error": "In our tests of r²SCAN on three crystals like wurtzite, d₃₃ was 2 to 20% from the measured one, and a soft crystal's coefficients, or those whose electrons' and atoms' parts largely cancel, can be much further off."}, "notes": ["The values leave out spin–orbit coupling.", "The remaining notes are on the crystal's structure and ground state.", "In a wide-gap oxide of Ti, V, Nb, Ta, Mo or W, the gap in r²SCAN is typically 0 to 15% below the measured edge of absorption, by our tests."], "caution": "The crystal's structure or ground state is in some doubt; see the notes after the results.", "structure": {"cell": {"a": 5.735, "c": 14.245}, "sites": [["Pb", "3a", 0, 0, 0], ["Pb", "3a", 0, 0, 0.4975], ["Zr", "3a", 0, 0, 0.7296], ["Ti", "3a", 0, 0, 0.2297], ["O", "9b", 0.1667, 0.8333, 0.2936], ["O", "9b", 0.1768, 0.8232, 0.7987]], "relaxed_in": "r²SCAN", "starting_structure": "a calculated one from the Materials Project"}, "values": {"largest_longitudinal_e_C_per_m2": null, "largest_longitudinal_d_pC_per_N": null, "largest_shear_d_pC_per_N": null, "size_of_hydrostatic_d_pC_per_N": null, "largest_longitudinal_g_mV_m_per_N": null, "largest_thickness_coupling_k2_percent": null, "largest_shear_thickness_coupling_k2_percent": null, "largest_clamped_film_e31f_C_per_m2": null, "largest_harvesting_figure_GPa": null, "e_C_per_m2": null, "d_pC_per_N": null}, "ground_state": {"method": "r²SCAN", "program": "dft", "energy_above_hull_meV_per_atom": 31, "magnetic_order": "none"}, "notes_on_the_results": {"notes": ["No reliable coefficients were found. The lowest vibration at Γ has a frequency of 19i cm⁻¹, which is within its error of zero, so the calculation can't tell whether the crystal would distort. That vibration's kinetic energy is 100% O.", "The remaining notes are on the crystal's structure and ground state.", "Another structure of this formula, one from the Materials Project in space group P4mm, lies 10 meV per atom below the crystal."]}, "run_times": {"this_property": ["r²SCAN DFPT Γ-point phonons, permittivity and Born charges with their ground state (10 atoms, 4×4×4 k-mesh, 4×4×4 k-mesh for the density and further k-points of its own for the field's response): 17 s on 16 vCPUs (AMD EPYC).", "r²SCAN DFPT Γ-point phonons with their ground state (10 atoms, 320 k-points): 36 s on 16 vCPUs (AMD EPYC).", "Together these used 14 vCPU-minutes."]}}